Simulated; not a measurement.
{"formula": "GdHI2", "space_group": "P6_3/mmc", "property": "effective masses", "method": {"name": "r²SCAN+rVV10 without spin–orbit coupling or phonons, as the bare bands' conductivity masses, averaged over each edge's carriers at 300 K", "program": "The DFT code and BoltzTraP2 26.3.1"}, "notes": ["A carrier's mass is the harmonic mean over directions.", "The distance to the next band is the least at one k-point, among the states within 0.1 eV of the edge.", "The masses are averaged over magnetic domains.", "Spin–orbit coupling on its heavy atoms can change the masses markedly.", "The moments are held in their order, which a real crystal may have lost at 300 K. Another order, even of nearly the same energy, can halve or double a heavy mass.", "Values are capped at 50 mₑ. A heavier mass is only rough, and the interpolation's noise can make it far too light.", "The magnetic cell is 4 times as large as the crystal's primitive cell. That folds the bands, so the next band can be the same one, brought from another wavevector.", "The remaining notes are on the crystal's structure and ground state.", "The gap of a halide in r²SCAN+rVV10 is typically 25 to 35% too narrow, by our tests.", "With spin–orbit coupling a gap in r²SCAN+rVV10 is usually too narrow, so it needn't be nearer the real one than the gap without.", "r²SCAN+rVV10 can choose the wrong magnetic order, or give one to a crystal that really has none."], "caution": "Some of these results are doubtful; see the notes after them.", "values": {"electron_mass_mₑ": "over 50", "electron_mass_within_layers_mₑ": "over 50", "electron_density_of_states_mass_mₑ": 33, "effective_density_of_conduction_states_at_300_K_per_cm3": 4.8e+21, "distance_to_the_next_conduction_band_of_its_spin_eV": 0.0, "hole_mass_mₑ": 1.2, "hole_masses_by_direction_mₑ": {"in the ab plane": 1.4, "along c": 0.91}, "hole_density_of_states_mass_mₑ": 2.0, "effective_density_of_valence_states_at_300_K_per_cm3": 7.1e+19, "distance_to_the_next_valence_band_of_its_spin_eV": 0.18}, "structure": {"cell": {"a": 4.02, "c": 15.451}, "sites": [["Gd", "2b", 0, 0, 0.25], ["H", "2c", "1/3", "2/3", 0.25], ["I", "4f", "1/3", "2/3", 0.6126]], "relaxed_in": "r²SCAN+rVV10", "starting_structure": "a calculated one from the Open Quantum Materials Database"}, "ground_state": {"method": "r²SCAN+rVV10", "program": "dft", "energy_above_hull_meV_per_atom": 0, "magnetic_order": "antiferromagnetic"}, "notes_on_the_results": {"notes": ["Electrons: 140 mₑ in all directions. Within the layers the harmonic mean is 140. Their density-of-states mass, with all bands and valleys, is 33.3 mₑ. At the edge's own wavevector, the next band of its spin lies 0.02 eV higher. Among the states within 0.1 eV of the edge, that vertical distance falls to zero.", "HSE06 puts a band edge in another valley, so the masses may differ from these.", "The conduction bottom is probably gadolinium's empty 4f level, as it chiefly was in 161 of the 162 similar crystals with such heavy electrons whose edges we analysed. The electrons' masses then depend strongly on where that level falls, and in one repeat a second code's was nearly three times as heavy.", "A check of the slopes at some points suggests that the interpolation makes the electrons about 13% too heavy.", "The remaining notes are on the crystal's structure and ground state.", "The ground state's band edges weren't searched for again with spin–orbit coupling, so its gap with that may be too wide."], "on_the_method": {"known_error": "We have no test on magnets or on bands as narrow as its electrons', whose masses depend strongly on the functional, and whose real carriers often hop as small polarons."}}, "run_times": {"this_property": ["r²SCAN+rVV10 single point with band energies, 10 runs (32 atoms, 108 k-points, spin-polarised): from 52 s (bands at 22 k-points) to 4.3 min (bands at 109 k-points) on 16 vCPUs, summing to 24 min.", "BoltzTraP2, band interpolation and Boltzmann transport (32 atoms, 68 bands, 407 irreducible k-points): 16 s on 4 vCPUs (AMD EPYC).", "Together these used 6.3 vCPU-hours."]}}